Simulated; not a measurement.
{"material": "amorphous Ge₁₂Si₉S₇₉", "family": "selector and phase-change alloys", "design": {"base": "S", "second": "Si", "second_percent": 9, "third": "Ge", "third_percent": 12, "fourth": null, "fourth_percent": 0}, "nominal_atomic_percent": {"Ge": 12.0, "S": 79.0, "Si": 9.0}, "method": "One cell of this glass, which learned potentials quenched from the melt and DFT then relaxed. One cell's values scatter about the glass's. The melts were cooled under a load, which was chosen to bring six trial glasses near their measured densities. So fast a quench leaves more disorder than a real glass has, and the composition may really crystallise or unmix. VASP then calculated the cells in r²SCAN+rVV10 at one k-point, without spin. A cell counts as relaxed if no force is over 0.15 eV/Å. A learned potential proposes how the ions follow a strain or a field, and directions in which it slides are pinned. That can leave one cell's modulus a fifth too high. The moduli are Voigt's averages, an upper bound. Neighbours are counted within 0.4 Å of the sum of their covalent radii but not across four-membered rings, and their means are over the atoms. The mean bond length averages each kind of bond's median. The formation energy is from the elements' crystals and molecules, whose runs had their own cutoff and k-meshes, with no correction. The electrons' responses are plain r²SCAN's. The spectrum is of independent electrons on a finer mesh, with the empty bands raised by HSE06's shift. Tauc's line is fitted where α is 100,000 to 400,000 per cm. The index is at 1550 nm, from that spectrum alone. The index leaves out the defects' absorption, below the Tauc gap or under 0.25 eV in r²SCAN. A nearly gapless cell's index can be a fifth from the others'.", "check_against_measurements": {"summary": "Against measurements on chalcogenide films and glasses, this method's mean error, and its root-mean-square error in a change, were: density 3% low and 4% (32 cases, and 1 with no value); Young's modulus 14% low and 20% (32 cases); index 7% high and 11% (18 cases); dielectric constant κ 4% high and 24% (8 cases, and 2 with no value); Tauc gap 22% low and 29% (27 cases). Over amorphous materials of all sorts, they were 1% high and 2% for 50 bond lengths, and 1% high and 13% for 53 coordination numbers. Between like materials the Tauc gap did no better than predicting no change. There were too few cases to judge dielectric constant κ. No formation energy or thermal conductivity was compared.", "properties": {"density": {"bar": "met", "least_change_taken_as_resolved": "10%"}, "Young's modulus": {"bar": "missed, with an error in a change of 20%, against a bar of 13% and 44% for predicting no change", "least_change_taken_as_resolved": "22%"}, "refractive index": {"bar": "missed, with an error in a change of 11%, against a bar of 3.5% and 22% for predicting no change", "least_change_taken_as_resolved": "13%"}, "mean bond length": {"bar": "missed, with an error in a change of 2.7% among films, against a bar of 2% and 22% for predicting no change", "least_change_taken_as_resolved": "4%"}, "mean coordination number": {"bar": "missed, with an error in a change of 13% (15% among films), against a bar of 10% and 69% for predicting no change", "least_change_taken_as_resolved": "17%"}}, "failed": {"Tauc gap, between like materials": "an error in a change of 29%, against a bar of 9% and 24% for predicting no change"}}, "atoms_in_the_cell": {"Ge": 12, "S": 79, "Si": 9}, "density_g_per_cm3": 2.179, "youngs_modulus_gpa": 8.19, "mean_coordination": 2.42, "mean_bond_length_angstrom": 2.153, "formation_energy_ev_per_atom": -0.251, "bulk_modulus_gpa": 9.124, "shear_modulus_gpa": 3.033, "failures": [], "structure_from_the_learned_potential": {"cubic_cell_side_angstrom": 13.972, "positions_angstrom": {"Ge": [[3.549, 7.548, 2.624], [13.56, 13.443, 5.432], [8.904, 2.842, 12.217], [6.599, 9.964, 6.953], [6.739, 12.34, 0.834], [10.94, 0.142, 4.554], [2.133, 10.234, 11.68], [0.235, 9.399, 9.659], [3.081, 5.044, 5.117], [12.417, 6.523, 0.763], [9.185, 11.004, 12.68], [3.999, 5.203, 8.429]], "S": [[8.201, 11.074, 10.679], [2.435, 11.276, 13.612], [4.816, 0.264, 8.187], [1.0, 2.33, 1.473], [3.953, 4.386, 12.789], [9.837, 9.562, 6.548], [12.805, 1.397, 4.599], [13.301, 4.171, 12.514], [7.183, 12.305, 3.005], [13.83, 13.608, 13.711], [3.25, 7.434, 0.426], [10.418, 1.96, 13.607], [12.354, 2.257, 8.937], [13.164, 10.033, 6.969], [7.804, 3.969, 13.763], [11.679, 5.404, 7.847], [6.039, 12.761, 8.903], [13.251, 0.313, 11.866], [1.996, 6.291, 3.633], [9.702, 5.791, 7.542], [5.739, 0.974, 6.493], [4.323, 3.27, 4.462], [13.426, 1.091, 1.167], [11.864, 3.951, 2.546], [2.58, 3.517, 7.941], [8.654, 7.198, 4.673], [0.237, 5.421, 13.949], [3.83, 2.474, 2.645], [5.909, 10.334, 0.363], [4.266, 9.637, 11.404], [8.587, 12.892, 13.66], [0.912, 7.728, 8.284], [2.258, 1.186, 2.778], [10.757, 0.96, 9.186], [3.975, 12.484, 4.58], [0.53, 12.056, 3.966], [9.683, 4.056, 10.541], [3.418, 6.667, 10.02], [13.529, 8.052, 6.731], [5.571, 5.212, 1.755], [12.231, 10.041, 8.83], [8.834, 0.651, 4.989], [5.648, 6.873, 2.993], [1.484, 11.252, 9.811], [1.418, 4.394, 6.492], [7.348, 8.08, 9.74], [6.077, 6.767, 12.434], [9.532, 5.552, 5.464], [6.601, 2.767, 6.982], [3.189, 9.725, 2.821], [1.863, 2.361, 11.548], [7.766, 1.379, 10.945], [5.685, 4.367, 9.662], [11.408, 10.875, 12.305], [7.538, 1.442, 1.858], [8.495, 11.11, 6.578], [11.3, 7.291, 11.939], [10.559, 13.419, 2.457], [1.291, 13.492, 6.857], [12.078, 5.959, 2.886], [12.553, 8.743, 0.834], [5.157, 10.998, 8.317], [9.076, 9.139, 13.882], [12.065, 3.427, 7.297], [11.593, 12.658, 6.096], [0.99, 0.695, 10.764], [7.01, 7.895, 7.732], [0.695, 4.03, 11.043], [5.82, 9.387, 4.917], [10.63, 6.057, 13.465], [9.862, 3.506, 2.854], [0.556, 8.662, 11.74], [5.128, 12.977, 12.238], [8.973, 9.302, 9.957], [4.5, 6.146, 6.47], [5.134, 13.763, 0.187], [2.499, 10.122, 6.231], [9.987, 8.796, 4.662], [8.569, 2.381, 7.454]], "Si": [[11.122, 8.996, 13.243], [4.467, 11.061, 12.947], [8.561, 13.928, 3.004], [3.964, 10.343, 4.704], [2.066, 12.073, 5.457], [9.074, 2.27, 9.516], [4.818, 5.549, 11.206], [4.74, 6.002, 13.92], [9.029, 2.73, 1.051]]}}, "structure_relaxed_by_dft": {"cubic_cell_side_angstrom": 14.072, "positions_angstrom": {"Ge": [[3.688, 7.599, 2.649], [13.574, 13.624, 5.392], [9.319, 2.705, 12.282], [6.295, 10.151, 7.109], [6.75, 12.35, 0.691], [10.858, 14.004, 4.609], [2.089, 10.209, 11.664], [0.322, 9.151, 9.653], [3.367, 5.008, 5.228], [12.242, 6.625, 0.874], [9.349, 11.236, 12.673], [4.204, 4.976, 8.576]], "S": [[8.576, 11.413, 10.574], [2.456, 11.299, 13.561], [4.998, 0.524, 8.484], [0.933, 2.419, 1.798], [4.138, 4.265, 13.01], [9.602, 9.765, 6.763], [12.518, 1.438, 4.834], [13.333, 4.105, 13.069], [7.178, 12.228, 2.873], [13.961, 13.839, 13.964], [3.224, 7.274, 0.493], [10.644, 1.955, 13.93], [12.858, 3.085, 8.643], [12.924, 9.188, 6.904], [7.905, 3.745, 13.646], [11.233, 5.866, 7.788], [5.823, 12.838, 9.108], [13.279, 0.514, 12.173], [2.245, 6.458, 3.948], [9.206, 5.672, 7.522], [6.009, 1.167, 6.799], [4.591, 3.33, 4.346], [13.56, 1.073, 1.457], [11.612, 4.114, 2.857], [2.844, 3.285, 7.952], [8.337, 7.524, 4.824], [0.011, 5.413, 0.427], [3.966, 2.736, 2.48], [5.977, 10.366, 0.033], [4.241, 9.76, 11.239], [8.624, 13.053, 13.723], [1.47, 7.91, 8.132], [2.549, 1.295, 2.642], [11.74, 1.35, 8.947], [3.989, 12.632, 4.495], [0.564, 12.58, 3.732], [10.144, 3.986, 10.653], [3.386, 6.329, 10.159], [13.98, 7.47, 6.847], [5.829, 5.318, 1.74], [12.289, 9.19, 8.89], [8.724, 0.354, 5.001], [5.837, 7.024, 2.902], [1.188, 11.207, 9.877], [1.698, 4.271, 6.561], [7.291, 8.54, 10.006], [6.047, 6.814, 12.497], [9.028, 5.713, 5.466], [7.203, 2.746, 7.25], [3.352, 9.802, 2.668], [1.782, 2.549, 11.801], [8.663, 1.049, 10.913], [5.895, 4.245, 9.879], [11.593, 11.057, 12.459], [7.539, 1.329, 1.82], [8.226, 11.286, 6.793], [11.409, 7.433, 11.994], [10.556, 13.449, 2.45], [1.249, 13.685, 6.776], [11.618, 6.162, 2.973], [12.499, 8.847, 0.882], [4.734, 11.368, 8.146], [9.097, 9.307, 13.753], [12.166, 4.166, 7.06], [11.749, 12.449, 5.941], [0.843, 0.919, 10.99], [6.73, 8.168, 8.079], [0.548, 4.175, 11.495], [5.598, 9.411, 5.092], [10.598, 6.224, 13.467], [9.642, 3.495, 2.926], [0.712, 8.452, 11.749], [5.087, 13.134, 12.229], [9.092, 9.517, 9.992], [4.841, 5.939, 6.657], [5.075, 13.744, 0.14], [2.22, 10.349, 5.968], [9.778, 8.99, 4.875], [9.16, 2.083, 7.528]], "Si": [[11.189, 9.145, 13.298], [4.47, 11.154, 12.81], [8.53, 13.88, 2.954], [3.855, 10.491, 4.621], [2.016, 12.358, 5.272], [9.833, 2.178, 9.541], [4.899, 5.413, 11.36], [4.832, 5.984, 14.041], [9.034, 2.655, 1.051]]}}, "run_times": ["melt and quench on a learned NEP in LAMMPS, and an anneal on PET-MAD-S 1.6, 6 runs (100 atoms): 1,146 to 1,218 s each on 4 vCPUs (AMD EPYC).", "r²SCAN+rVV10 relaxation in VASP, 6 runs (100 atoms): 342 to 924 s each on 16 vCPUs (AMD EPYC).", "r²SCAN response to a field in VASP, 4 runs (100 atoms): 739 to 1,937 s each on 16 vCPUs (AMD EPYC, Intel Xeon).", "r²SCAN+rVV10 force constants in VASP, 4 runs (100 atoms): 497 to 1,273 s each on 16 vCPUs (AMD EPYC).", "r²SCAN+rVV10 elastic constants in VASP, 6 runs (100 atoms): 724 to 1,589 s each on 16 vCPUs (AMD EPYC, Intel Xeon).", "HSE06 levels in VASP, 4 runs (100 atoms): 141 to 200 s each on 16 vCPUs (AMD EPYC, Intel Xeon).", "r²SCAN optical spectrum in VASP, 4 runs (100 atoms): 499 to 835 s each on 16 vCPUs (AMD EPYC)."]}